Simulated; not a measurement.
{"formula": "Y2Ru5Ga9", "space_group": "I4/mmm", "property": "optical response and colour of a metal", "method": {"name": "r²SCAN", "program": "dft", "known_error": "In our tests on 21 metals, its reflectance near 633 nm missed the measured one by 4 percentage points in the median, but by 19 to 28 in copper, TiN and AuAl₂, and in an earlier test by 38 in VN."}, "notes": ["The spectrum is that of independent particles, without local fields or spin–orbit coupling. The free electrons' damping isn't calculated, but taken as 0.1 eV. The transitions between bands are smeared by 0.1 eV, and their lifetimes, which would smooth peaks and dips, are left out.", "A reflectance is a flat surface's at normal incidence, and the colour is that of its mirror reflection in daylight. They and ε are means over polarisations. The film is free-standing and has that mean ε, and the sunlight is AM1.5G. The sphere is far smaller than the wavelength, and a value for a range is a mean over photon energy.", "The lowest plasmon is taken as the first energy at which ε₁ rises through zero with an ε₂ under 2, or under 5 if that zero is sharp. The strongest peak of energy loss can lie far higher. Over 8 eV ε₁ often grazes zero, so the plasmon can be many eV wide, and another zero could have counted. Its energy hasn't been tested against measurement."], "values": {"unscreened_plasma_energy_of_free_electrons_eV": 2.36, "least_unscreened_plasma_energy_over_polarisations_eV": 2.17, "polarisation_of_plasmon_and_onset": "along c", "lowest_plasmon_eV": 17.2, "interband_onset_eV": null, "reflectance_percent": {"450 nm": 45, "550 nm": 50, "633 nm": 51, "650 nm": 52}, "permittivity_at_633_nm": {"ε1": 7.6, "ε2": 22}, "interband_ε2": {"0.5 eV": 10, "0.75 eV": 12, "1 eV": 17, "1.25 eV": 28, "1.5 eV": 24, "2 eV": 22, "3 eV": 13, "5 eV": 13}, "colour_CIELAB": {"L*": 76, "a*": 0, "b*": 5, "C*": 5}, "sunlight_absorbed_by_an_opaque_piece_percent": 50, "daylight_through_a_10_nm_film_percent": 23, "width_of_hyperbolic_range_eV": 0.0, "absorption_of_a_small_sphere_in_water_um2_per_um3": {"400 to 700 nm": 12, "700 to 1350 nm": 3.4}, "mean_interband_ε2_from_800_to_2500_nm": 19}, "structure": {"cell": {"a": 6.128, "c": 13.409}, "sites": [["Y", "4c", 0, 0.5, 0], ["Ru", "2a", 0, 0, 0], ["Ru", "4d", 0, 0.5, 0.25], ["Ru", "4e", 0, 0, 0.3203], ["Ga", "2b", 0, 0, 0.5], ["Ga", "16m", 0.209, 0.209, 0.1493]], "relaxed_in": "r²SCAN", "starting_structure": "a calculated one, made by putting other elements into a structure from the Materials Project or the Crystallography Open Database and relaxing it with the learned potential PET-OMat"}, "ground_state": {"method": "r²SCAN", "program": "dft", "energy_above_hull_meV_per_atom": 0, "magnetic_order": "none"}, "notes_on_the_results": {"notes": ["The free electrons' plasma energy is 2.36 eV (2.2 across c and 2.7 along c). The plasmon is given for light polarised along c, where the crystal conducts best. That polarisation's ε₁ first rises through zero at 0.40 eV, but with an ε₂ of 19 that is too damped to count as a plasmon. The lowest zero that is sharp, or has little loss, is the plasmon at 17.20 eV.", "Up to 8 eV, the mean ε₂ of the transitions between bands has a local peak of 29 at 1.3 eV. For light polarised along c, the ε₂ of the transitions between bands is already over 1 at 0.3 eV, the lowest energy that is looked at, so no onset is given. A clear window, in which it stays under 1 just above the plasmon, is looked for only where the plasmon lies under 5 eV.", "At 633 nm, depending on the polarisation, it reflects 49% across c and 56% along c, a contrast of 7 points.", "The absorption of a small sphere of it in water has no strong, clear peak between 0.5 and 5 eV, but rises to 38 μm² per μm³ by 5 eV. The sphere's plasmon needs ε₁ near −3.5 and a small ε₂.", "From 4.23 eV to 5.59 eV, ε₁ is negative for one polarisation and positive for another, and that is the widest of several such stretches. But to count as hyperbolic it has to be larger in size than ε₂ in both, and no such range is 0.05 eV wide. Within that stretch it comes nearest at 4.95 eV, where ε is 1.9 + 14i across c and −1.5 + 12i along c."]}, "run_times": {"this_property": ["r²SCAN single point with independent-particle optics (16 atoms, 245 k-points, 221 bands, k·p interpolation between the k-points): 2.4 min on 4 vCPUs (AMD EPYC)."]}}